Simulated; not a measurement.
{"formula": "MoCr2Ge", "space_group": "P4_2/mmc", "property": "magnetic ground state among collinear orders", "method": {"name": "r²SCAN", "program": "dft", "known_error": "On metals of V to Ni other than oxides and halides in our tests, it told rightly whether a magnet has a net moment or is an antiferromagnet in 82 of 96, made strong magnets' net moments 14% too large on average, and gave moments to 13 of 22 that have no magnetic order. Its competing phases and elements may have used any of our builds. Put on one zero, their energies agreed within 0.13 meV per atom in nine of ten, but about one magnetic run in fifty ended in another state."}, "notes": ["The moments are spins alone, and a site's is that within a sphere whose radius is about 0.4 of its atom's shortest bond.", "r²SCAN puts the magnetic metals Cr, Fe and Co too low in energy beside many of their compounds, so one that has been made can seem unstable, most of all where that element is among its competing phases.", "Plain r²SCAN's moments in the antiferromagnetic metals that we tested were about right where the measured ones are large, but 1 to 2 μB too high where those are about 2 μB or less. Plain r²SCAN also gives moments, small or large, to many metals that have no magnetic order."], "caution": "Some of these results are doubtful; see the notes after them.", "values": {"magnetic_order": "antiferromagnetic", "kind_of_order_is_decided_in_this_method": true, "net_moment_μB_per_formula_unit": 0.0, "site_moments_μB": {"Cr": [2.35, -2.35]}, "list_of_orders": [{"order": "the ground state's order (spins opposed in all of the Cr–Cr pairs at 2.33 Å, all at 2.42 Å and half at 2.96 Å)", "energy_meV_per_magnetic_atom": -261}, {"order": "spins opposed in all of the Cr–Cr pairs at 2.33 Å, none at 2.42 Å and half at 2.96 Å", "energy_meV_per_magnetic_atom": -79}, {"order": "spins opposed in none of the Cr–Cr pairs at 2.33 Å, all at 2.42 Å and all at 2.96 Å (1.7 μB on Cr)", "energy_meV_per_magnetic_atom": -53}, {"order": "spins opposed in none of the Cr–Cr pairs at 2.33 Å, none at 2.42 Å and all at 2.96 Å (0.8 μB on Cr)", "energy_meV_per_magnetic_atom": -5.4}, {"order": "no moments", "energy_meV_per_magnetic_atom": 0}]}, "structure": {"cell": {"a": 4.756, "c": 4.91}, "sites": [["Mo", "2e", 0, 0, 0.25], ["Cr", "4k", 0.2548, 0.5, 0.5], ["Ge", "2c", 0, 0.5, 0]], "relaxed_in": "r²SCAN", "starting_structure": "a calculated one from the Open Quantum Materials Database"}, "ground_state": {"method": "r²SCAN", "program": "dft", "energy_above_hull_meV_per_atom": 76}, "notes_on_the_results": {"notes": ["By their coarse meshes of k-points, the list's energies can be several meV off.", "Spins are opposed in all of the Cr–Cr pairs at 2.33 Å and in all at 2.42 Å. The spins form alternating (110) layers, 1.7 Å apart.", "This is the lowest state found from 24 collinear starts. The list's distances and energies, per Cr, are from rougher runs with fewer k-points, on one structure close to the final one. With the two compared states relaxed and with the full k-points, this state lies 179 meV per Cr below the state without moments. The list leaves out further states, from −2.8 up.", "In its magnetic order, a distortion strains the crystal by up to 0.2%, which is averaged out in the structure that is given."]}}